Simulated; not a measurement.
{"formula": "Na2AgUS4", "space_group": "P2/m", "property": "relaxed structure and formation energy", "method": {"name": "r²SCAN", "program": "dft", "known_error": "On compounds of Pa to Cm in our tests, with or without rVV10, it missed over 50 measured formation enthalpies by 0.07 to 0.08 eV per atom and 147 volumes by 2.2% on average. Its competing phases and elements may have used any of our builds. Put on one zero, their energies agreed within 0.13 meV per atom in nine of ten, but about one magnetic run in fifty ended in another state."}, "notes": ["A learned potential took the relaxation's first steps, and DFT finished it. No distortion of lower symmetry was looked for, except any that an order of spins or orbitals brings, so the crystal may be unstable against one.", "The values with spin–orbit coupling rest on a further run, with no atom moved and the spins started along c. All the others leave it out. With Pa to Cm we haven't tested the coupling's effect on the formation energy against measurement, and it can differ much between functionals and between programs.", "The hull is built from a list of measured and predicted phases of these elements, in the same method. Most of those were relaxed by a learned potential and then loosely by DFT, which in a few left the potential's cell as it was.", "In our tests the cohesive energies of 22 transition metals missed by 0.4 eV per atom on average, and a compound carries its elements' errors in proportion.", "In our tests the cohesive energies of Th to Cm missed by up to 1 eV per atom.", "A label such as Na1 counts that element's sites, in the structure's order.", "The formation energy is relative to bcc Na, fcc Ag, α-U and orthorhombic S₈.", "Our list of phases has no other structure of this formula, so none was compared.", "A partly filled 5f shell has several states in r²SCAN, and a calculation can end in one that is up to 0.1 eV per atom above the lowest, with another gap and another ranking of the magnetic orders.", "The moments on uranium are the spins alone, without the orbital moment, which opposes the spin and is usually as large or larger. The real moments on uranium, and their order, may be quite different, or they may vanish.", "Uranium has no stable isotope, so this crystal is radioactive.", "Its gap is called direct or indirect in the zone of the magnetic cell, which is twice as large as the crystal's primitive cell and folds its bands. r²SCAN puts the filled 5f levels of uranium too high and the empty ones too low, so the real gap may be much wider than r²SCAN's.", "Its two gaps alone don't show whether spin–orbit coupling has inverted the bands.", "With spin–orbit coupling a gap in r²SCAN is usually too narrow, unless the bands are inverted, so it needn't be nearer the real one than the gap without.", "r²SCAN can choose the wrong magnetic order, or give one to a crystal that really has none."], "structure": {"cell": {"a": 6.497, "b": 4.041, "c": 6.979, "beta": 107.93}, "sites": [["Na", "1a", 0, 0, 0], ["Na", "1e", 0.5, 0.5, 0], ["Ag", "1f", 0, 0.5, 0.5], ["U", "1g", 0.5, 0, 0.5], ["S", "2m", 0.2648, 0, 0.7316], ["S", "2n", 0.2681, 0.5, 0.2761]], "relaxed_in": "r²SCAN", "before_relaxation": {"source": "a calculated one from the Alexandria database", "space_group": "P2/m", "cell": {"a": 6.527, "b": 4.021, "c": 7.052, "beta": 108.07}, "sites": [["Na", "1a", 0, 0, 0], ["Na", "1e", 0.5, 0.5, 0], ["Ag", "1f", 0, 0.5, 0.5], ["U", "1g", 0.5, 0, 0.5], ["S", "2m", 0.2642, 0, 0.7288], ["S", "2n", 0.2697, 0.5, 0.2762]]}}, "values": {"formation_energy_eV_per_atom": -1.293, "energy_above_hull_meV_per_atom": 29, "cohesive_energy_eV_per_atom": 4.08, "band_gap_eV": 0.29, "gap_is_direct": false, "least_direct_gap_eV": 0.36, "density_g_per_cm3": 4.95, "volume_Å3_per_atom": 21.79, "magnetic_order": "antiferromagnetic", "kind_of_order_is_decided_in_this_method": true, "net_moment_μB_per_formula_unit": 0.0, "formation_energy_with_spin_orbit_eV_per_atom": -1.302, "band_gap_with_spin_orbit_eV": 0.18, "dimensions_of_bonding": 3, "is_polar": false, "nearest_neighbours_Å": {"U–S": 2.54, "Ag–S": 2.67, "Na–S": 2.79}, "neighbours": {"Na1": "6 S (2 at 2.91 and 4 at 2.96 Å) [NaS₆ octahedron, angles 86 to 94°]", "Na2": "6 S (2 at 2.79 and 4 at 2.86 Å) [NaS₆ octahedron, angles 81 to 99°]", "Ag": "6 S (2 at 2.67 and 4 at 2.82 Å) [AgS₆ octahedron, angles 87 to 93°]", "U": "6 S (2 at 2.54 and 4 at 2.71 Å) [US₆ octahedron, angles 84 to 96°]", "S1": "1 U at 2.54 Å, 2 Ag at 2.82 Å and 3 Na (2 at 2.86 and 1 at 2.91 Å)", "S2": "1 Ag at 2.67 Å, 2 U at 2.71 Å and 3 Na (1 at 2.79 and 2 at 2.96 Å)"}, "shortest_distances_of_other_pairs_Å": {"Na–Na": 3.83, "Ag–U": 3.83, "Na–Ag": 3.97, "Na–U": 3.97}, "lowest_mixture_of_other_formulas": [{"formula": "Na3US4", "space_group": "P2/c", "share_of_atoms": 0.667, "formation_energy_eV_per_atom": -1.597, "structure_is_from": "Alexandria"}, {"formula": "Ag3US4", "space_group": "P2/c", "share_of_atoms": 0.333, "formation_energy_eV_per_atom": -0.772, "structure_is_by_analogy": true}], "energy_above_that_mixture_meV_per_atom": 29}, "notes_on_the_results": {"notes": ["Through its 6 S, Na1 shares edges with 6 Na, 4 Ag and 2 U, and corners with 6 U. Through its 6 S, Na2 shares edges with 6 Na, 2 Ag and 4 U, and corners with 6 Ag. Through its 6 S, Ag shares edges with 6 Na, 2 Ag and 4 U, and corners with 6 Na. Through its 6 S, U shares edges with 6 Na, 4 Ag and 2 U, and corners with 6 Na."]}, "run_times": {"relaxation_and_ground_state": ["The learned potential PET-OMat, first guess at the structure, which DFT may not use (8 atoms): 8 s on 4 vCPUs (AMD EPYC).", "r²SCAN single point, 2 runs (8 atoms): 17 s (250 k-points, light settings) and 24 s (54 k-points, spin-polarised) on 4 vCPUs (Intel Xeon).", "r²SCAN single point, 15 runs (spin-polarised): from 6 s (8 atoms, 280 k-points, light settings) to 47 s (16 atoms, 240 k-points) on 16 vCPUs, summing to 5.2 min.", "r²SCAN relaxation (8 atoms, 240 k-points, spin-polarised, 5 steps): 2.3 min on 16 vCPUs (Intel Xeon).", "r²SCAN single point with band energies, 3 runs (16 atoms, spin-polarised): from 22 s (45 k-points, bands at 14 k-points) to 64 s (240 k-points, bands at 145 k-points) on 16 vCPUs (Intel Xeon), summing to 2.3 min.", "r²SCAN+SOC single point with band energies, 2 runs (16 atoms, 45 k-points): 29 s (with a search for the band edges over many further k-points) and 50 s (bands at 14 k-points) on 16 vCPUs.", "Together these used 3.0 vCPU-hours."]}}